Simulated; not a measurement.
{"formula": "Na2Li2NiTeO6", "space_group": "C2", "property": "electric field gradients and quadrupole couplings", "method": {"name": "r²SCAN+U (U = 2.4 eV on Ni)", "program": "our DFT code", "known_error": "In our tests on 74 crystals, none a known magnet or with a U, 83 quadrupole couplings lay typically 10% from the measured ones, but small ones can be far off, and in four salts with nearly degenerate d orbitals Fe's Mössbauer splittings were mostly 1.6 to 3 times too large."}, "notes": ["The gradients are for atoms at rest. Vzz is the tensor's principal value of largest size. A coupling is the size of eQVzz/h, for the isotope's tabulated quadrupole moment Q (Stone, IAEA, INDC(NDS)-0833, 2021). A site's number counts its element's sites in the structure's order.", "Spin–orbit coupling is left out, which can move the gradients at and beside Te. In our tests it moved some heavy elements' by next to nothing, and Bi's in Bi₂Se₃ by over half.", "The gradient at Ni is less sure than the known error says. In our repeats of gradients over 0.3 × 10²¹ V/m² that passed our other checks, our DFT code's and VASP's sizes differed by over a quarter at 17 of 48 sites of Ni and 12 of 44 of Ir, against 4% of all others.", "The gradients are those of the magnetic state, whose order, uneven filling of the orbitals or slight distortion can give a site a gradient or an asymmetry that the structure's symmetry forbids. Where it makes a site's atoms differ, the largest is given. An NQR line leaves out the hyperfine field of that order, which would split it.", "The remaining notes are on the crystal's structure and ground state.", "In our tests on oxides of divalent Mn or Ni, the gap in r²SCAN with a U was mostly too narrow, by up to 1.8 eV.", "r²SCAN+U can choose the wrong magnetic order, or give one to a crystal that really has none."], "caution": "Some of these results are doubtful; see the notes after them.", "structure": {"cell": {"a": 5.369, "b": 9.249, "c": 5.447, "beta": 112.53}, "sites": [["Na", "2a", 0, 0, 0], ["Na", "2b", 0, 0.4876, 0.5], ["Li", "2a", 0, 0.3247, 0], ["Li", "2a", 0, 0.6689, 0], ["Ni", "2b", 0, 0.1541, 0.5], ["Te", "2b", 0, 0.8203, 0.5], ["O", "4c", 0.2146, 0.8044, 0.283], ["O", "4c", 0.2204, 0.9746, 0.7215], ["O", "4c", 0.2487, 0.1813, 0.2685]], "relaxed_in": "r²SCAN+U (U = 2.4 eV on Ni)", "starting_structure": "a calculated one from the Open Quantum Materials Database"}, "values": {"sites": {"Na1": {"Vzz_1e21_V_per_m2": 1.07, "asymmetry": 0.88, "Vzz_axis": "at 80° to its shortest bond (to O)", "isotope": "23Na", "quadrupole_coupling_size_MHz": 2.69, "highest_NQR_line_MHz": 1.51}, "Na2": {"Vzz_1e21_V_per_m2": 0.95, "asymmetry": 0.29, "Vzz_axis": "at 75° to its shortest bond (to O)", "isotope": "23Na", "quadrupole_coupling_size_MHz": 2.38, "highest_NQR_line_MHz": 1.21}, "Li1": {"Vzz_1e21_V_per_m2": 0.25, "asymmetry": 0.2, "isotope": "7Li", "quadrupole_coupling_size_MHz": 0.241, "highest_NQR_line_MHz": 0.121}, "Li2": {"Vzz_1e21_V_per_m2": -0.122, "asymmetry": 0.99, "isotope": "7Li", "quadrupole_coupling_size_MHz": 0.118, "highest_NQR_line_MHz": 0.068}, "Ni": {"Vzz_1e21_V_per_m2": 3.09, "asymmetry": 0.15, "isotope": "61Ni", "quadrupole_coupling_size_MHz": 12.1, "highest_NQR_line_MHz": 6.08}, "Te": {"Vzz_1e21_V_per_m2": 0.93, "asymmetry": 0.87}, "O1": {"Vzz_1e21_V_per_m2": 10.8, "asymmetry": 0.39, "isotope": "17O", "quadrupole_coupling_size_MHz": 6.7, "highest_NQR_line_MHz": 1.95}, "O2": {"Vzz_1e21_V_per_m2": 10.5, "asymmetry": 0.54, "isotope": "17O", "quadrupole_coupling_size_MHz": 6.52, "highest_NQR_line_MHz": 1.86}, "O3": {"Vzz_1e21_V_per_m2": 9.69, "asymmetry": 0.45, "isotope": "17O", "quadrupole_coupling_size_MHz": 6.0, "highest_NQR_line_MHz": 1.73}}}, "ground_state": {"method": "r²SCAN+U", "program": "our DFT code", "energy_above_hull_meV_per_atom": 30, "magnetic_order": "antiferromagnetic"}, "notes_on_the_results": {"notes": ["Where the asymmetry is near 1, Vzz's sign and axis say little."]}, "run_times": {"this_property": ["Our DFT code, r²SCAN+U single point with electric field gradients (24 atoms, 144 k-points, spin-polarised): 74 s on 16 vCPUs (Intel Xeon)."]}}